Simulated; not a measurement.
{"formula": "CuNbO3", "space_group": "R-3c", "property": "lattice thermal conductivity", "of": {"temperature_K": 300}, "method": {"name": "harmonic phonons by finite displacements in r²SCAN", "program": "Our DFT code for the forces and phonopy 4.13 for the interpolation, with our own scripts for the force constants and sums", "known_error": "In our tests of r²SCAN, 11 of 136 crystals with a measured structure had an imaginary mode, and in 7 crystals whose lowest mode was at 20i to 73i cm⁻¹, VASP's lay within 9 cm⁻¹ of it."}, "notes": ["The remaining notes are on the crystal's structure and ground state.", "r²SCAN binds monovalent Cu in oxides too weakly against divalent Cu and the metal, by about 0.1 eV for each Cu atom in our test against measurement. So it makes Cu₂O unstable against CuO and Cu, though the real one is stable.", "r²SCAN puts Cu's and Ag's filled d levels too high, so such a compound's gap is typically 0.8 to 1.5 eV too narrow, and can close."], "caution": "Some of these results are doubtful; see the notes after them.", "structure": {"cell": {"a": 5.179, "c": 14.231}, "sites": [["Cu", "6a", 0, 0, 0.25], ["Nb", "6b", 0, 0, 0], ["O", "18e", 0.3809, 0, 0.25]], "relaxed_in": "r²SCAN", "starting_structure": "a calculated one from the Open Quantum Materials Database"}, "values": {"conductivity_W_per_m_K": null}, "ground_state": {"method": "r²SCAN", "program": "our DFT code", "energy_above_hull_meV_per_atom": 81, "magnetic_order": "none"}, "notes_on_the_results": {"notes": ["No conductivity was calculated, since the Boltzmann equation needs every phonon to be real.", "There are imaginary modes at 2 of the 4 wavevectors that were calculated. The lowest calculated mode is 119i cm⁻¹ at Γ. It has 53% of its kinetic energy on O and 44% on Nb, and moves the atoms mostly along c. O moves furthest. So the crystal would distort at 0 K, unless zero-point motion prevents it. Heat can make such a structure stable, which harmonic phonons can't show.", "The remaining notes are on the crystal's structure and ground state.", "Another structure of this formula, a measured one (COD 1530352) in space group C2/m, lies 48 meV per atom below the crystal."]}, "run_times": {"this_property": ["Our DFT code, r²SCAN single point (10 atoms, 8×8×8 k-mesh): 26 s on 4 vCPUs (AMD EPYC).", "Our DFT code, r²SCAN single point, 29 runs: from 20 s (10 atoms, 8×8×8 k-mesh) to 43 s (20 atoms, 256 k-points) on 16 vCPUs (AMD EPYC), summing to 15 min.", "Our DFT code, r²SCAN DFPT permittivity and Born charges with their ground state (10 atoms, 7×7×7 k-mesh, 9×9×9 k-mesh for the density and further k-points of its own for the field's response): 37 s on 16 vCPUs (AMD EPYC).", "phonopy, phonon spectrum and thermal properties from given force constants (10 atoms): 4 s on 4 vCPUs (AMD EPYC).", "phonopy, phonon density of states from given force constants (10 atoms): 3 s on 4 vCPUs (AMD EPYC).", "Together these used 4.1 vCPU-hours."]}}